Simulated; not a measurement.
{"formula": "CdZn3Te4", "space_group": "P-43m", "property": "point defect", "of": {"defect": "Cd vacancy"}, "method": {"name": "HSE06 supercell at one k-point, with the atoms held where r²SCAN+rVV10 left them after a search in PBEsol, and corrected for its size", "program": "VASP 6.6.1, with our DFT code for the band gap and the permittivities, and pydefect 0.10.1 for the correction", "known_error": "This sort of defect wasn't checked systematically, but donors' levels deeper than 0.1 eV were 0.3 eV from measured ones on average, and anion vacancies' 0.5 eV; it binds localised holes less deeply than our study in r²SCAN, by up to 2 eV in the widest gaps."}, "notes": ["Charges from +4 to −2 were calculated, in a supercell of 48 atoms whose images lie 10.7 Å apart. There, at one mean-value k-point, away from Γ, VASP relaxed 29 defect structures with PBEsol, and then, with r²SCAN+rVV10, the best at each charge that the defect held. A relaxation stops, often at its first step in the second functional, once it is predicted to gain under 4 meV more in the first or 8 meV in the second, and that gain is counted. One that runs out of steps may have up to 50 meV left. The size correction (after Kumagai and Oba) uses a static permittivity of 10.5.", "Only the nearest neighbours are listed, so longer bonds may be left out.", "The remaining notes are on the crystal's structure and ground state.", "The gap in r²SCAN+rVV10 is typically 20 to 30% too narrow, by our tests.", "With spin–orbit coupling a gap in r²SCAN+rVV10 is usually too narrow, so it needn't be nearer the real one than the gap without."], "caution": "Some of these results are doubtful; see the notes after them.", "values": {"host_band_gap_eV": 2.04, "stable_charges": [2, 0, -1, -2], "transition_levels": [{"charges": "+2/0", "above_valence_band_eV": 0.02, "below_conduction_band_eV": 2.02}, {"charges": "0/-1", "above_valence_band_eV": 0.45, "below_conduction_band_eV": 1.59}, {"charges": "-1/-2", "above_valence_band_eV": 0.48, "below_conduction_band_eV": 1.56}]}, "structure": {"cell": {"a": 6.192}, "sites": [["Cd", "1a", 0, 0, 0], ["Zn", "3c", 0, 0.5, 0.5], ["Te", "4e", 0.2598, 0.2598, 0.2598]], "relaxed_in": "r²SCAN+rVV10", "starting_structure": "an ordered model of a disordered alloy, made by putting other elements into a structure from the Materials Project or the Crystallography Open Database and relaxing it with the learned potential PET-OMat"}, "ground_state": {"method": "r²SCAN+rVV10", "program": "our DFT code", "energy_above_hull_meV_per_atom": 11, "magnetic_order": "none"}, "notes_on_the_results": {"notes": ["VASP then ran HSE06 on seven of the defect's structures and on the perfect cell, with the atoms held. Those are the states that were stable in r²SCAN or might become so, and the hybrid hasn't tested any other charge. The valence-band top is the perfect cell's highest level, moved by r²SCAN's step from its k-point to the true top, and the gap of 2.0 eV is HSE06's by our DFT code. These values leave out spin–orbit coupling, which narrows the ground state's gap by 0.27 eV.", "A hybrid can put a charge's structures and spins in another order than r²SCAN+rVV10 does, and tends to favour bonds between anions. So any other one that r²SCAN+rVV10 had relaxed was to be repeated too, if by r²SCAN+rVV10's differences of energy it would come within 0.2 eV of being stable in HSE06, within 0.5 eV at a charge that HSE06 hadn't yet run, or within 0.8 eV where it has more such bonds than r²SCAN+rVV10's choice. That added one run, at a charge of +2, but that changes none of the stable states.", "As the Fermi level rises through the gap, the defect's charge goes from +2 to 0, then −1, then −2. (+2/0) lies 0.02 eV above the valence-band top and 2.02 eV below the conduction-band bottom. It takes more than one electron at once (negative U), and there the charge +1 lies 0.15 eV higher. (0/−1) lies 0.45 eV above the valence-band top and 1.59 eV below the conduction-band bottom. (−1/−2) lies 0.48 eV above the valence-band top and 1.56 eV below the conduction-band bottom.", "Counting from the valence-band top, the study from r²SCAN+rVV10's energies, in the same gap, has (0/−1) unsettled at 0.07 eV; (−1/−2) at 0.63 eV. That study's energy at a charge of −1 isn't plain r²SCAN's, whose self-interaction tends to spread a carrier. The trapped hole's energy is taken from its orbital, as calculated in the same structure without that carrier.", "At a charge of −2, its 4 nearest Te (at first 2.79 Å away) move about 0.3 Å inwards. At a charge of −1, with one unpaired electron and 59% of the atoms' spin on one Te, its 4 nearest Te (at first 2.79 Å away) move by up to 0.3 Å inwards. At a charge of 0, its 4 nearest Te (at first 2.79 Å away) move by 0.3 to 0.6 Å inwards, and two Te have formed a bond of 2.86 Å. At a charge of +2, one Te atom nearby moves 2.0 Å towards the site, and then has 2 Te at 2.83 Å and 1 Zn at 2.92 Å.", "With self-interaction taken out, the study in r²SCAN traps a hole 0.63 eV from the valence-band top, at a charge of −1. Methods can differ by half an eV or more on such a carrier, even on one structure.", "At a charge of 0 or above, the vacancy's holes can bond the anions around it in many ways. So further starting structures brought those anions together, or moved one towards the empty site. The most promising new structures, if any, were also relaxed in r²SCAN+rVV10, and count where it finds them clearly lower. A still lower one isn't ruled out. That near the valence-band top, and at so high a charge, (+2/0) may not lie in the gap at all, given the error of the correction for the cell's size.", "The charge −1 is stable by only 0.01 eV, which is within this method's error, so it may not be stable at all."]}, "run_times": {"this_property": ["Our DFT code, r²SCAN single point, 2 runs (8 atoms): 6 s (54 k-points) and 10 s (256 k-points) on 4 vCPUs (AMD EPYC).", "Our DFT code, r²SCAN single point with band energies, 3 runs (8 atoms): from 6 s (5×5×5 k-mesh, bands at 4 k-points) to 10 s (54 k-points, bands at 19 k-points) on 4 vCPUs (AMD EPYC), summing to 25 s.", "Our DFT code, HSE06 single point with band energies (8 atoms, 54 k-points, bands at 1 k-point): 18 s on 16 vCPUs (AMD EPYC).", "Our DFT code, r²SCAN DFPT Γ-point phonons, permittivity and Born charges with their ground state (8 atoms, 54 k-points, 6×6×6 k-mesh for the density and further k-points of its own for the field's response): 75 s on 4 vCPUs (AMD EPYC).", "pydefect, finite-size charge corrections, 43 runs: 1 to 3 s each on 4 vCPUs, summing to 95 s.", "Its runs, timed or not, include those on the perfect crystal, and the semilocal search for the defect's structures."]}}